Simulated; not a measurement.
{"material": "amorphous Hf₈₃Al₁₇ oxynitride with 5% N", "nominal_atomic_percent": {"Al": 5.93, "Hf": 28.94, "N": 3.26, "O": 61.88}, "how_its_cells_were_made": "The learned potential PET-MAD-S 1.6 cooled 6 melts of about 100 atoms (starting temperature 4300 to 4500 K) at 95 to 99 K/ps, with its pressure corrected to DFT's, to 45% of their starting temperature, and then to 300 K in a few ps. VASP, in r²SCAN+rVV10 without spin, then relaxed each glass's atoms and volume at 0 K. Springs kept the hot anions from pairing. So fast a quench leaves more disorder than a real glass has, and the composition may really crystallise or unmix.", "cell": "Number 6 of 6. One cell's values scatter about the glass's.", "atoms_in_the_cell": {"Al": 6, "Hf": 30, "N": 4, "O": 63}, "structure": {"method": "A learned potential's quench, last relaxed in r²SCAN+rVV10 by our DFT code.", "cubic_cell_side_angstrom": 10.747, "positions_angstrom": {"Al": [[5.73, 4.67, 9.99], [6.14, 8.41, 1.62], [0.23, 9.36, 10.15], [9.17, 3.03, 3.23], [10.22, 5.94, 4.53], [2.59, 5.78, 3.74]], "Hf": [[6.86, 10.6, 10.12], [0.9, 8.75, 4.6], [0.08, 6.86, 1.65], [10.45, 4.46, 10.06], [10.66, 7.48, 7.36], [5.3, 2.32, 0.67], [8.64, 7.37, 9.8], [1.86, 3.37, 1.37], [6.77, 0.41, 2.81], [7.19, 5.8, 7.11], [7.6, 5.43, 1.81], [3.09, 9.98, 9.87], [3.15, 8.43, 2.03], [4.64, 1.21, 7.19], [1.96, 2.3, 9.09], [5.5, 7.41, 9.59], [10.35, 3.67, 6.3], [9.31, 1.83, 0.43], [2.17, 6.27, 9.8], [10.19, 0.32, 8.0], [4.38, 10.12, 4.71], [2.16, 2.44, 4.57], [5.42, 6.31, 4.42], [8.2, 7.96, 4.05], [3.42, 4.59, 6.7], [0.73, 0.1, 2.09], [3.8, 7.93, 6.87], [9.42, 0.65, 4.96], [5.97, 2.99, 4.63], [7.56, 2.39, 8.16]], "N": [[0.97, 5.15, 0.79], [9.79, 4.19, 4.43], [9.18, 6.56, 2.94], [0.51, 2.53, 0.05]], "O": [[1.04, 6.6, 3.79], [4.07, 8.59, 8.84], [4.93, 8.17, 5.14], [8.71, 3.67, 1.67], [5.23, 9.68, 2.81], [6.88, 5.74, 9.18], [0.78, 8.71, 2.43], [1.11, 0.07, 9.28], [6.19, 2.5, 6.62], [10.26, 10.64, 0.53], [9.9, 9.06, 8.74], [4.33, 9.95, 6.74], [8.13, 10.01, 3.99], [9.1, 5.77, 0.26], [0.19, 10.48, 3.98], [4.66, 8.4, 0.59], [6.26, 0.65, 8.33], [4.03, 3.29, 4.98], [2.87, 6.26, 7.81], [3.38, 0.8, 8.74], [1.68, 8.25, 6.4], [2.29, 4.15, 3.24], [5.51, 7.03, 7.55], [6.92, 7.07, 0.55], [7.3, 6.83, 5.37], [3.37, 2.86, 0.19], [6.53, 4.7, 3.55], [9.88, 1.53, 2.48], [4.3, 5.75, 10.0], [5.96, 3.03, 9.44], [2.41, 10.15, 1.02], [0.06, 6.36, 9.06], [2.17, 7.22, 0.91], [6.56, 7.33, 2.96], [4.99, 0.37, 10.74], [7.27, 9.71, 1.31], [1.9, 1.69, 2.66], [6.05, 4.31, 0.91], [10.31, 10.06, 6.3], [1.7, 3.89, 5.99], [3.59, 2.95, 7.8], [0.19, 1.99, 5.13], [5.79, 0.77, 4.73], [1.58, 4.33, 9.05], [10.04, 8.12, 0.32], [7.09, 8.73, 9.43], [5.61, 4.92, 6.03], [9.91, 7.75, 5.2], [3.44, 6.09, 5.27], [7.91, 2.0, 4.02], [8.37, 4.11, 7.19], [8.62, 0.77, 9.38], [5.46, 2.08, 2.64], [8.86, 1.44, 6.79], [10.66, 5.72, 6.35], [2.73, 9.27, 3.88], [3.9, 6.66, 2.91], [8.84, 3.23, 9.69], [0.4, 2.16, 7.82], [7.25, 1.39, 0.87], [3.14, 0.92, 5.41], [8.66, 7.05, 7.76], [1.66, 8.39, 9.53]]}}, "density": {"method": "The volume that VASP's r²SCAN+rVV10 gave after the learned potential's quench.", "known_error": "It was 4% from the measured density (root mean square) in 45 oxide glasses and dense films.", "g_per_cm3": 8.8}, "thermal_conductivity": {"method": "Calculated by the harmonic theory of Allen and Feldman, in r²SCAN+rVV10 without spin, by our plane-wave PAW DFT code. That relaxed the cell's atoms again at its volume, to 0.003 eV/Å, and found its force constants by perturbation theory, at 500 eV and Γ. They were interpolated to 4×4×4 wavevectors, with the long-ranged forces of the Born charges. A mode's diffusivity sums its couplings to the others by the heat flux, and we gave that sum's delta function a Gaussian's standard deviation of 1.2 meV, which is four spacings of the lower half of the modes. The modes have Bose–Einstein statistics, and the structure is frozen at every temperature. Anharmonicity, the long free paths of sound waves, any electrons' heat and a film's interfaces are left out.", "known_error": "It usually reads low, and it failed its check on films. For about 55 bulk oxide glasses at room temperature, it gave a median 0.8 of the measured value, and 0.65 to 1.1 for eight in ten. About a quarter of those were measured as diffusivities, which we multiplied by our own heat capacities. For 19 oxide and nitride films the median was 0.8 too, but that range was 0.5 to 1.6, and it predicted the changes between one laboratory's films no better than assuming none. In–Zn and In–Ga–Zn oxides read 0.45 to 0.75, and no oxide of Hf or Zr could be checked. Other temperatures are nearly unchecked, and the cold values can be much lower still, as Si₃N₄'s was at 100 K.", "at_300_k_w_per_m_k": 0.875, "along_x_y_and_z_at_300_k_w_per_m_k": [0.805, 0.927, 0.892], "by_temperature_w_per_m_k": {"100 K": 0.422, "150 K": 0.584, "200 K": 0.711, "250 K": 0.805, "300 K": 0.875, "400 K": 0.963, "500 K": 1.01, "600 K": 1.04}}, "dielectric_response": {"method": "Perturbation theory in r²SCAN+rVV10 by our DFT code, on a shifted 2×2×2 mesh, with the ions' part from the harmonic modes at Γ. One soft mode can dominate that part in a cell.", "known_error": "These weren't themselves checked against measurements. In 356 oxide cells both constants were a median 2% above those of a method in VASP, whose static constant erred by about 25% against measured oxides. That one was 1.6 to 1.8 times too high for five of nine films with much La or Zr, and only 0.4 to 0.6 of the four highest measured constants, those of Nb₂O₅, SrTa₂O₆, LaLuO₃ and a bismuth borate.", "electronic_dielectric_constant": 4.41, "static_dielectric_constant": 18.6, "mean_born_charges_e": {"Al": 2.84, "Hf": 5.02, "N": -2.88, "O": -2.48}}, "run_times": ["r²SCAN+rVV10 relaxation, perturbation theory with a field and Allen–Feldman sums in our DFT code (103 atoms): 872 s on 16 vCPUs (AMD EPYC)."]}